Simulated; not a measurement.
{"formula": "Ag2HfF6", "space_group": "P2_1/c", "property": "electric field gradients and quadrupole couplings", "method": {"name": "r²SCAN", "program": "dft", "known_error": "In our tests on 74 crystals, 83 quadrupole couplings of various elements lay typically 10% from the measured ones, and within 25% four times in five, though small ones can be far off."}, "notes": ["The gradients are for atoms at rest. Vzz is the tensor's principal value of largest size. A coupling is the size of eQVzz/h, for the isotope's tabulated quadrupole moment Q (Stone, IAEA, INDC(NDS)-0833, 2021). A site's number counts its element's sites in the structure's order.", "Spin–orbit coupling is left out, which can move the gradients at and beside Hf. In our tests it moved some heavy elements' by next to nothing, and Bi's in Bi₂Se₃ by over half.", "The remaining notes are on the crystal's structure and ground state.", "r²SCAN puts Cu's and Ag's filled d levels too high, so such a compound's gap is typically 1 to 2 eV too narrow, and can close."], "caution": "Some of these results are doubtful; see the notes after them.", "structure": {"cell": {"a": 5.907, "b": 6.039, "c": 9.673, "beta": 118.43}, "sites": [["Ag", "4e", 0.3221, 0.0718, 0.7689], ["Hf", "2a", 0, 0, 0], ["F", "4e", 0.0386, 0.1036, 0.2068], ["F", "4e", 0.2427, 0.7522, 0.6068], ["F", "4e", 0.3122, 0.1788, 0.04]], "relaxed_in": "r²SCAN", "starting_structure": "a calculated one from the Alexandria database"}, "values": {"sites": {"Ag": {"Vzz_1e21_V_per_m2": 3.28, "asymmetry": 0.7}, "Hf": {"Vzz_1e21_V_per_m2": 7.68, "asymmetry": 0.36, "Vzz_axis": "at 80° to its shortest bond (to F)", "isotope": "177Hf", "quadrupole_coupling_size_MHz": 625, "highest_NQR_line_MHz": 132}, "F1": {"Vzz_1e21_V_per_m2": -3.95, "asymmetry": 0.44}, "F2": {"Vzz_1e21_V_per_m2": -4.02, "asymmetry": 0.99}, "F3": {"Vzz_1e21_V_per_m2": -1.61, "asymmetry": 0.48}}}, "ground_state": {"method": "r²SCAN", "program": "dft", "energy_above_hull_meV_per_atom": 74, "magnetic_order": "none"}, "notes_on_the_results": {"notes": ["Where the asymmetry is near 1, Vzz's sign and axis say little.", "The remaining notes are on the crystal's structure and ground state.", "The crystal lies 74 meV per atom above another structure of this formula, one built by analogy with a form of K₂HfF₆, in space group C2/c."]}, "run_times": {"this_property": ["r²SCAN single point with electric field gradients (18 atoms, 120 k-points): 8 s on 16 vCPUs (AMD EPYC)."]}}